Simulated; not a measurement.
{"formula": "Fr2TlGaCl6", "space_group": "Fm-3m", "property": "band gap", "method": {"name": "HSE06, without phonons or spin–orbit coupling, but for the values that name the coupling", "program": "dft", "known_error": "In our tests on 31 oxides and halides of Zn, Cd, Ga, In, Ge, Sn or Sb, HSE06's gap was nearly always narrower than the measured one, by 0.55 eV on average."}, "notes": ["HSE06's band edges were sought on its k-mesh, at points where the ground state's bands lie at or near their edges, and where its own levels pointed to a narrower gap. So a place that symmetry doesn't fix is usually taken from those bands, and is only rough.", "The change that spin–orbit coupling makes to the gap is from HSE06 made self-consistent with it.", "In our tests on five halides of Tl or Pb, HSE06's gap with the coupling was 0.4 to 1.0 eV narrower than the measured one.", "Coordinates of k are in the reciprocal axes of the conventional cell.", "The remaining notes are on the crystal's structure and ground state.", "Nearly all the compounds of Fr from which the hull is built are copies of like elements' compounds, so a missing competing phase is likelier than usual."], "values": {"band_gap_eV": 3.29, "gap_type": "indirect", "valence_top_at": "X", "conduction_bottom_at": "L", "least_direct_gap_eV": 4.02, "least_direct_gap_at": "near k = (0.71, 0.54, 0.25)", "band_gap_with_spin_orbit_eV": 3.2, "least_direct_gap_with_spin_orbit_eV": 3.92}, "structure": {"cell": {"a": 10.752}, "sites": [["Fr", "8c", 0.25, 0.25, 0.25], ["Tl", "4a", 0, 0, 0], ["Ga", "4b", 0.5, 0.5, 0.5], ["Cl", "24e", 0.2792, 0, 0]], "relaxed_in": "r²SCAN+rVV10", "starting_structure": "a guess, made by putting other elements into another crystal's structure, with its cell estimated from like compounds, by learned potentials and a fit to DFT's volumes"}, "ground_state": {"method": "r²SCAN+rVV10", "program": "dft", "energy_above_hull_meV_per_atom": 21, "band_gap_eV": 2.78, "band_gap_with_spin_orbit_eV": 2.69, "magnetic_order": "none"}, "run_times": {"this_property": ["HSE06 single point with band energies, 2 runs (10 atoms): 15 s (16 k-points, bands at 2 k-points) and 21 s (3×3×3 k-mesh, bands at 4 k-points) on 16 vCPUs (Intel Xeon).", "HSE06+SOC single point with band energies (10 atoms, 16 k-points, bands at 2 k-points): 6.2 min on 32 vCPUs (Intel Xeon).", "Together these used 3.5 vCPU-hours."]}}